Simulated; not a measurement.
{"formula": "Y5ScN6", "space_group": "C2/m", "property": "point defect", "of": {"defect": "Mg on Sc's site"}, "method": {"name": "DD-RSH-CAM supercell at one k-point, with the atoms held where r²SCAN left them after a search in PBEsol, and corrected for its size", "program": "VASP 6.6.1, with our DFT code for the band gap and the permittivities, and pydefect 0.10.1 for the correction", "known_error": "Four deep acceptors' levels were 0.4 to 1.2 eV deeper than measured."}, "notes": ["Charges from +1 to −1 were calculated, in a supercell of 60 atoms whose images lie 9.7 Å apart. There, at one mean-value k-point, away from Γ, VASP relaxed ten defect structures with PBEsol, and then, with r²SCAN, the best at each charge that the defect held. A relaxation stops, often at its first step in the second functional, once it is predicted to gain under 4 meV more in the first or 8 meV in the second, and that gain is counted. One that runs out of steps may have up to 50 meV left. The size correction (after Kumagai and Oba) uses a static permittivity of 94 to 135 by axis.", "Only the nearest neighbours are listed, so longer bonds may be left out.", "A shallow level's depth isn't the hybrid's own, since the model takes its mass and permittivity from the study in r²SCAN."], "caution": "Some of these results are doubtful; see the notes after them.", "structure": {"cell": {"a": 5.923, "b": 10.26, "c": 5.92, "beta": 109.47}, "sites": [["Y", "2a", 0, 0, 0], ["Y", "4g", 0, 0.335, 0], ["Y", "4h", 0, 0.1669, 0.5], ["Sc", "2d", 0, 0.5, 0.5], ["N", "4i", 0.2568, 0, 0.7452], ["N", "8j", 0.2443, 0.3375, 0.7455]], "relaxed_in": "r²SCAN", "starting_structure": "a calculated one from the Alexandria database"}, "values": {"host_band_gap_eV": 1.07, "stable_charges": [0, -1], "transition_levels": [{"charges": "0/-1", "above_valence_band_eV": 0.0, "below_conduction_band_eV": 1.07, "kind": "shallow acceptor"}]}, "ground_state": {"method": "r²SCAN", "program": "our DFT code", "energy_above_hull_meV_per_atom": 35, "magnetic_order": "none"}, "notes_on_the_results": {"notes": ["VASP then ran DD-RSH-CAM on two of the defect's structures and on the perfect cell, with the atoms held. Those are the states that were stable in r²SCAN or might become so, and the hybrid hasn't tested any other charge. The valence-band top is the perfect cell's highest level, moved by r²SCAN's step from its k-point to the true top, and the gap of 1.1 eV is DD-RSH-CAM's by our DFT code. DD-RSH-CAM's share of exact exchange falls from 100% at short range to 10% at long range, which is the inverse of the crystal's electronic permittivity, and is half way between at 0.3 Å.", "As the Fermi level rises through the gap, the defect's charge goes from 0 to −1. (0/−1) is shallow: no deeper state of its hole was found, and a hydrogen-like model with a calculated band mass of 0.53 free-electron masses binds it by under 0.01 eV. No positive state was found to be stable in the gap.", "Counting from the valence-band top, the study from r²SCAN's energies, in HSE06's gap of 1.1 eV, has (0/−1) shallow, under 0.01 eV from the valence-band top by a hydrogen-like model.", "At a charge of −1, it has 6 N at 2.43 to 2.47 Å, where Sc had 6 N at 2.36 Å.", "In DD-RSH-CAM some of the charge is in a band at a charge of 0, so that state is left out.", "These further numbers aren't settled. A state at a charge of 0 isn't counted, since some of the charge is in a band. If it is counted, then by DD-RSH-CAM's own states, at 0 and −1, (0/−1) lies 0.10 eV inside the valence band. The energy of so spread a hole depends on the cell. At its one k-point, the perfect crystal's highest filled level lies 0.39 eV below the valence-band top, and the hole gains up to 0.20 eV by exchange with itself.", "The remaining notes are on the crystal's structure and ground state.", "At its size, the gap in r²SCAN is typically 20 to 40% too narrow, by our tests, and can be under half the real one."]}, "run_times": {"this_property": ["Our DFT code, r²SCAN DFPT permittivity and Born charges with their ground state (12 atoms, 135 k-points, 525-point k-mesh for the density and further k-points of its own for the field's response): 82 s on 16 vCPUs (AMD EPYC).", "Our DFT code, RPA@r²SCAN dielectric matrix at one q-point with its ground state (12 atoms, 3 k-points, 707 empty bands, 150 eV screening cutoff): 7 s on 16 vCPUs (AMD EPYC).", "Our DFT code, DD-RSH-CAM single point (12 atoms, 100 k-points): 71 s on 16 vCPUs (AMD EPYC).", "Our DFT code, DD-RSH-CAM's screened stand-in single point with band energies (12 atoms, 100 k-points, bands at 5 k-points): 1.9 min on 16 vCPUs (AMD EPYC).", "Our DFT code, r²SCAN single point (12 atoms, 4×4×4 k-mesh): 7 s on 4 vCPUs (AMD EPYC).", "Our DFT code, HSE06 single point with band energies (12 atoms, 100 k-points, bands at 5 k-points): 63 s on 16 vCPUs (AMD EPYC).", "Our DFT code, r²SCAN single point with band energies (12 atoms, 5×5×5 k-mesh, bands at 4 k-points): 13 s on 4 vCPUs (AMD EPYC).", "Our DFT code, r²SCAN DFPT Γ-point phonons, permittivity and Born charges with their ground state (12 atoms, 135 k-points, 525-point k-mesh for the density and further k-points of its own for the field's response): 1.7 min on 16 vCPUs (AMD EPYC).", "pydefect, finite-size charge corrections, 12 runs: 2 s each on 4 vCPUs (Intel Xeon), summing to 24 s.", "Its runs, timed or not, include those on the perfect crystal, and the semilocal search for the defect's structures."]}}